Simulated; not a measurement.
{"formula": "Hf2Pd3Hg", "space_group": "P4mm", "property": "electric field gradients and quadrupole couplings", "method": {"name": "r²SCAN", "program": "our DFT code", "known_error": "These runs use's own PAW data, which differ from the ground state's."}, "notes": ["The gradients are for atoms at rest. Vzz is the tensor's principal value of largest size. A coupling is the size of eQVzz/h, for the isotope's tabulated quadrupole moment Q (Stone, IAEA, INDC(NDS)-0833, 2021). A site's number counts its element's sites in the structure's order.", "Spin–orbit coupling is left out, which can move the gradients at and beside Hf and Hg. In our tests it moved some heavy elements' by next to nothing, and Bi's in Bi₂Se₃ by over half.", "We haven't compared a gradient at Hg with measurement, so the known error doesn't cover it."], "values": {"sites": {"Hf1": {"Vzz_1e21_V_per_m2": 0.92, "asymmetry": 0.0, "isotope": "177Hf", "quadrupole_coupling_size_MHz": 75.1, "highest_NQR_line_MHz": 16.1}, "Hf2": {"Vzz_1e21_V_per_m2": 6.36, "asymmetry": 0.0, "isotope": "177Hf", "quadrupole_coupling_size_MHz": 519, "highest_NQR_line_MHz": 111}, "Pd1": {"Vzz_1e21_V_per_m2": -7.71, "asymmetry": 0.0, "isotope": "105Pd", "quadrupole_coupling_size_MHz": 123, "highest_NQR_line_MHz": 36.9}, "Pd2": {"Vzz_1e21_V_per_m2": -7.39, "asymmetry": 0.0, "isotope": "105Pd", "quadrupole_coupling_size_MHz": 118, "highest_NQR_line_MHz": 35.4}, "Pd3": {"Vzz_1e21_V_per_m2": -4.67, "asymmetry": 0.0, "isotope": "105Pd", "quadrupole_coupling_size_MHz": 74.5, "highest_NQR_line_MHz": 22.4}, "Hg": {"Vzz_1e21_V_per_m2": -15.1, "asymmetry": 0.0, "Vzz_axis": "along c (along its bonds to Hf and Pd)", "isotope": "201Hg", "quadrupole_coupling_size_MHz": 142, "highest_NQR_line_MHz": 70.8}}}, "structure": {"cell": {"a": 3.475, "c": 8.768}, "sites": [["Hf", "1a", 0, 0, 0], ["Hf", "1b", 0.5, 0.5, 0.4686], ["Pd", "1a", 0, 0, 0.3169], ["Pd", "1a", 0, 0, 0.6399], ["Pd", "1b", 0.5, 0.5, 0.1408], ["Hg", "1b", 0.5, 0.5, 0.808]], "relaxed_in": "r²SCAN", "starting_structure": "a calculated one from the Open Quantum Materials Database"}, "ground_state": {"method": "r²SCAN", "program": "our DFT code", "energy_above_hull_meV_per_atom": 0, "magnetic_order": "none"}, "notes_on_the_results": {"notes": ["The gradient at Pd1, Pd2 and Pd3 is what is left of large parts that cancel. In our repeats of gradients over 0.3 × 10²¹ V/m² that passed our other checks, our DFT code's and VASP's sizes differed by over a quarter at 3 of 36 sites of Pd.", "At Hf1, Hf2, Pd1, Pd2 and Pd3, a coarser mesh of k-points may change the gradient by up to a quarter, or by 0.04 × 10²¹ V/m² where it is small."]}, "run_times": {"this_property": ["Our DFT code, r²SCAN single point with electric field gradients (6 atoms, 3,888 k-points): 2.9 min on 4 vCPUs (Intel Xeon).", "Our DFT code, r²SCAN single point with electric field gradients on a coarser k-mesh as a check (6 atoms, 1,620 k-points): 2.0 min on 4 vCPUs (Intel Xeon).", "Together these used 20 vCPU-minutes."]}}